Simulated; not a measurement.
{"formula": "ZrB12", "space_group": "Fm-3m", "property": "the thermal expansion, the Grüneisen parameter, and the volume and bulk modulus when warm", "method": {"name": "quasi-harmonic phonons, starting from the crystal as relaxed in r²SCAN", "program": "The DFT code; the learned potential PET-OMAD; the learned potential PET-MAD; the learned potential PET-OMat", "settings": {"functional": "PBEsol", "axes": false}, "run_in": "PBEsol", "by_quantity": ["bulk modulus: PBEsol, Reuss's bound at 300 K, on the crystal relaxed again in that", "Grüneisen parameter, linear thermal expansion: PBEsol, quasi-harmonic to first order, at 300 K, on the crystal relaxed again in that", "heat capacity: PBEsol, quasi-harmonic to first order, at constant pressure, with the electrons' part, if any, at 300 K, on the crystal relaxed again in that", "mean linear thermal expansion: PBEsol, quasi-harmonic to first order, on the crystal relaxed again in that"], "in_general": "Phonons at a few wavevectors are calculated with the crystal pulled and pushed, after relaxing it in the chosen functional. Grüneisen's relation gives the expansion, at the volume of 0 K. Further anharmonicity and magnetic disorder are left out. For 50 simple crystals at 300 K, PBEsol and r²SCAN were typically 5–10% off measurement, and one time in ten a quarter off (Adachi, 2009; Corruccini and Gniewek, 1961; others). The DFT code gives the forces and stresses. Our own scripts take the compliance and the phonons by finite differences, and sum over the modes. Learned potentials, on structures that they relaxed, usually guide the choice of wavevectors and swelling.", "caveats": ["Learned potentials only chose its wavevectors and screened its stability.", "This first-order formula was chosen here over the full quasi-harmonic one because it matched measured expansions better, and this crystal may have been among those compared."]}, "structure": {"cell": {"a": 7.393}, "sites": [["Zr", "4a", 0, 0, 0], ["B", "48i", 0.5, 0.1696, 0.1696]], "relaxed_in": "r²SCAN", "starting_structure": "a measured one from the Crystallography Open Database"}, "values": {"mean_linear_thermal_expansion_at_300_K_by_PBEsol_in_10⁻⁶/K": 4.8, "mean_linear_thermal_expansion_from_300_to_1000_K_by_PBEsol_in_10⁻⁶/K": 7.2, "mean_Grüneisen_parameter_at_300_K_by_PBEsol": 1.19, "thermal_pressure_coefficient_at_300_K_by_PBEsol_in_MPa/K": 3.31, "Reuss_bulk_modulus_at_300_K_by_PBEsol_in_GPa": "230.7 (and 240.0 at 0 K without vibrations)", "heat_capacity_at_constant_pressure_at_300_K_by_PBEsol_in_J/(K·mol_of_atoms)": 13.1, "volume_at_300_K_with_vibrations_by_PBEsol_in_Å³_per_atom": "7.79 (and 7.68 without them)", "mean_linear_thermal_expansion_at_300_K_in_the_full_quasi-harmonic_approximation_by_PBEsol_in_10⁻⁶/K": 4.9, "share_of_the_positive_part_of_the_expansion_at_300_K_that_modes_with_a_negative_Grüneisen_parameter_cancel_by_PBEsol_in_%": 3}, "notes_on_the_results": {"notes": ["Thermal expansion, quasi-harmonic to first order, in the DFT code with PBEsol, after relaxing the crystal again in that method, to 7.68 Å³ per atom. The phonons are frozen waves at 2 special wavevectors, in supercells of up to 26 atoms, with the crystal pulled and pushed by up to 0.8%. The wavevectors were chosen by the learned potentials PET-OMAD and PET-MAD, which give 3.6 and 4.1 × 10⁻⁶/K for the mean coefficient, on structures that the potentials relaxed and DFT didn't. In our tests such a set typically missed a denser one's mean coefficient by 1%, and one time in ten by 4%.", "At 300 K the mean linear coefficient is 4.8 × 10⁻⁶/K. The mean coefficient is 1.9 at 100 K, 3.3 at 200 K, 5.9 at 400 K, 6.7 at 500 K, 7.7 at 700 K, 8.3 at 1000 K and 8.6 at 1300 K, and averages 7.2 from 300 to 1000 K. The modes and the stiffness are kept as at 0 K, so a real crystal's coefficient usually rises further when hot.", "At 300 K the coefficient is the mean Grüneisen parameter, 1.19, times the heat capacity, 2.78 J/(K cm³), over three times the bulk modulus, 232.2 GPa by Reuss's bound, all at the volume that zero-point motion gives at 0 K. The first two multiply to the thermal pressure coefficient, by which the pressure rises at fixed volume: 3.31 MPa/K. The full quasi-harmonic approximation, which lets the crystal soften as it swells and here, as a simplification, takes each frequency as a straight line in the strain, gives 4.9 × 10⁻⁶/K, which is no surer.", "The lowest third of the modes, at 293 cm⁻¹ on average and with 77% of their kinetic energy on B, have a Grüneisen parameter of 1.26, and add 2.7 × 10⁻⁶/K to the mean coefficient. For the middle third (636 cm⁻¹, 100% on B) those are 1.08 and 1.3, and for the highest (955 cm⁻¹, 100% on B) 1.21 and 0.7. In our test, a finer set of wavevectors typically moved such a parameter by under 0.1, but by up to 0.4, and a frequency by up to 6%. Modes with a negative Grüneisen parameter cancel 3% of what the rest adds.", "Zero-point motion changes the static crystal's volume by +1.15%, and warming to 300 K by a further +0.23%, which makes 7.79 Å³ per atom. That takes the bulk modulus from the static crystal's 240.0 GPa to 230.7. The heat capacity at 300 K is 13.0 J/(K·mol of atoms) at constant volume, and 13.1 at constant pressure. Of each, 0.1 is the electrons'.", "The calculated modes' frequencies follow, in cm⁻¹ at the volume of 0 K, with each one's Grüneisen parameter under an even pressure in brackets. At L, which stands for 50.0% of the zone: 86 (6.94), 2 × 138 (2.81), 2 × 196 (0.68), 252 (−0.68), 2 × 316 (0.36), 2 × 408 (0.61), 412 (−0.06), 2 × 436 (0.75), 460 (1.11), 462 (0.19), 2 × 567 (1.00), 610 (1.15), 2 × 669 (1.46), 682 (0.85), 689 (1.18), 2 × 708 (1.21), 2 × 744 (1.23), 835 (1.38), 2 × 852 (1.13), 889 (1.26), 2 × 891 (1.11), 992 (1.21), 2 × 1017 (1.29), 2 × 1045 (1.23), 1051 (1.35), 1056 (1.38). At X, which stands for 50.0% of the zone: 111 (4.35), 2 × 131 (3.03), 235 (−0.93), 2 × 320 (−0.06), 2 × 333 (0.58), 334 (−0.21), 344 (0.02), 2 × 411 (0.99), 454 (0.93), 485 (0.41), 500 (1.10), 2 × 523 (1.00), 559 (1.11), 623 (0.82), 644 (1.52), 2 × 690 (1.42), 2 × 728 (1.13), 776 (1.21), 800 (1.43), 806 (1.31), 818 (1.04), 2 × 850 (1.13), 2 × 932 (1.10), 982 (1.17), 1008 (1.24), 1020 (1.36), 2 × 1043 (1.28), 1053 (1.37), 1054 (1.28).", "In DFT the crystal is stable at the wavevectors that were calculated, near the volume that zero-point motion gives it, and hasn't been tested elsewhere. The electrons are smeared by 0.25 eV, which can hide an instability that comes from states near the Fermi level. The crystal is stable throughout the zone in the learned potentials PET-OMAD, PET-MAD and PET-OMat, on structures that the potentials relaxed and DFT didn't. Left out are defects, melting and other changes of phase, and any anharmonicity beyond the modes' shift with strain."], "on_the_method": {"caveats": ["The wavevectors were chosen by the learned potentials PET-OMAD and PET-MAD, which give 3.6 and 4.1 × 10⁻⁶/K for the mean coefficient, on structures that the potentials relaxed and DFT didn't. In our tests such a set typically missed a denser one's mean coefficient by 1%, and one time in ten by 4%.", "For the middle third (636 cm⁻¹, 100% on B) those are 1.08 and 1.3, and for the highest (955 cm⁻¹, 100% on B) 1.21 and 0.7. In our test, a finer set of wavevectors typically moved such a parameter by under 0.1, but by up to 0.4, and a frequency by up to 6%."]}}, "run_times": {"this_calculation": ["PBEsol single point, 10 runs (13 atoms): from 3 s to 4 s (both of those: 7×7×7 k-mesh) on 4 vCPUs (AMD EPYC), summing to 39 s.", "PBEsol single point, 16 runs (26 atoms): from 6 s to 22 s (both of those: 168 k-points) on 16 vCPUs, summing to 2.4 min.", "PBEsol relaxation (13 atoms, 7×7×7 k-mesh, 5 steps): 6 s on 4 vCPUs (AMD EPYC).", "The learned potential PET-OMAD, relaxation, and quasi-harmonic phonons in supercells (13-atom unit cell): 56 s on 4 vCPUs (AMD EPYC).", "The learned potential PET-MAD, relaxation, and quasi-harmonic phonons in supercells (13-atom unit cell): 59 s on 4 vCPUs (AMD EPYC).", "The learned potential PET-OMat, relaxation, and quasi-harmonic phonons in supercells (13-atom unit cell): 56 s on 4 vCPUs (AMD EPYC).", "Together these used 53 vCPU-minutes."]}}